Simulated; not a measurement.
{"conductor": "HfN (rock salt)", "space_group": "Fm-3m (225)", "shape": "a free-standing (110) film", "atoms_in_the_bare_cut's_repeat": "Hf4N4", "nominal_thickness_nm_at_r²SCAN's_lattice": 0.64, "series": ["The (110) films of HfN (rock salt)", "Conductors' bare films of about 0.7 nm in thickness"], "about": "The ballistic conductance counts the channels that are open along the current, with the atoms at rest. It's the most that this perfect periodic structure could pass, with ideal contacts, and isn't a resistivity: a real line conducts far less once it's longer than a mean free path, and roughness can scatter its surface's states most.", "method": "Plane-wave PAW DFT in VASP, in r²SCAN, PBEsol, RPBE and PBEsol+SOC, at 450 eV, with the datasets N and Hf_pv, about 15 Å of vacuum and no dipole correction. The structure is r²SCAN's, and in PBEsol and RPBE it's scaled evenly to that method's own bulk volume, without being relaxed again. PBEsol+SOC adds spin–orbit coupling to PBEsol's converged potential from a run with no spin, without further self-consistency. The self-consistent run, which gives the work function, has a Gaussian smearing of 0.06 eV, and k-points that span 60 Å or more. In its fixed potential we took the bands and their slopes at 1094 k-points in r²SCAN, on a mesh that is 3 times as fine near the Fermi level. Our own script then continued each level linearly across its cell of that mesh, found the chemical potential at 300 K, and averaged the number of open channels over the electrons' energies. The bulk's values are calculated likewise, along the same direction. The nominal thickness is that of a layer that holds the conductor's atoms at the bulk's mean volume for an atom. The excess energy is at 0 K, over as much of the bulk crystal as its atoms make. 1 fΩ m² is 10⁻¹⁵ Ω m², and one quantum is 77.5 µS.", "structure_found_by": "It's a flat cut through the crystal. It keeps r²SCAN's bulk lattice along its plane, in the shortest repeat. PBEsol relaxed all its atoms, both as cut and from a shaken start with no symmetry. The shaken one ended no lower, to within 5 meV, so r²SCAN then relaxed the other. Longer repeats and other packings weren't searched, so it needn't be the lowest form, and a real film might reconstruct or break up. r²SCAN's relaxation has 0.1 eV of smearing, and k-points that span 40 Å or more. With those it also tried a start with parallel moments and one with mixed signs. The cell is 0.197 eV lower with moments, so it was relaxed again with them, and the other methods start from those. Each method's final run also started from larger moments, whose state is taken, with no further relaxation, if it's over 3 meV lower. Another magnetic order may be lower still.", "tests": "Our sums gave free electrons' exact conductance within 1% in one, two and three dimensions, but they can miscount at a node or a small gap, usually upwards, unless the mesh there is very fine. Several metals' bulk conductances are within about 1% of those that a second code, our DFT code, gave by another method, and CoSi's and CuAl2's within 3%. A finer mesh moved most tested bulks' by at most about 1%. In seven films, of Cu, Ru, Mo, NiAl, MoP, CoSi and NbAs, a cutoff of 600 eV, 5 Å more vacuum, denser k-points or a finer mesh for the bands moved r²SCAN's conductance by at most 1.1%, its excess energy by 0.4% and its work function by 0.03 eV (0.7%). ", "lab_check": "The conductance hasn't been checked against measurements. The work functions missed our check, on 24 clean faces of ten elements, in films of 1.5 nm or more, against Derry, Kern and Worth's recommended values (as arXiv:1902.07811 quotes them). On average r²SCAN's were 0.28 eV (5.9%) off, PBEsol's 0.20 eV (4.2%) and RPBE's 0.41 eV (8.7%), mostly too low, where our mark was 5%. Their changes between faces were 38 to 43% off, against a mark of 35%, though about 89% had the right sign.", "doubts": ["Some of these results are doubtful; see the notes after them."], "results": {"r²SCAN": {"ballistic_conductance_along": {"[1-10]": {"in_quanta_of_2e2_over_h_per_nm_of_width": 6.15, "per_area_of_the_cross_section_per_fOhm_m2": 0.748, "the_bulk's_per_fOhm_m2": 1.15, "over_the_bulk's": 0.647, "quanta_with_the_chemical_potential_shifted_by_eV": {"-0.2": 5.66, "-0.1": 5.87, "+0.1": 6.59, "+0.2": 6.61}, "percent_in_the_up_spin": 61, "conductivity_over_the_bulk's_if_all_states_had_one_lifetime": 0.374}, "[001]": {"in_quanta_of_2e2_over_h_per_nm_of_width": 5.86, "per_area_of_the_cross_section_per_fOhm_m2": 0.712, "the_bulk's_per_fOhm_m2": 1.07, "over_the_bulk's": 0.665, "quanta_with_the_chemical_potential_shifted_by_eV": {"-0.2": 5.25, "-0.1": 5.54, "+0.1": 6.39, "+0.2": 6.85}, "percent_in_the_up_spin": 48, "conductivity_over_the_bulk's_if_all_states_had_one_lifetime": 0.416}}, "density_of_states_at_the_chemical_potential_per_eV_and_atom_of_the_conductor": 0.326, "the_bulk's_density_of_states": 0.293, "work_function_eV": 3.77, "excess_energy_eV_per_atom": 0.637, "excess_energy_per_nominal_surface_J_m2": 2.84, "moments_in_the_atoms'_spheres_muB": {"least": 0.0, "most": 0.41, "sum": 0.9}}, "PBEsol": {"lengths_scaled_by": 0.9955, "ballistic_conductance_along": {"[1-10]": {"in_quanta_of_2e2_over_h_per_nm_of_width": 6.34, "per_area_of_the_cross_section_per_fOhm_m2": 0.774, "the_bulk's_per_fOhm_m2": 1.17, "over_the_bulk's": 0.661, "quanta_with_the_chemical_potential_shifted_by_eV": {"-0.2": 5.21, "-0.1": 4.65, "+0.1": 8.41, "+0.2": 10.3}, "conductivity_over_the_bulk's_if_all_states_had_one_lifetime": 0.339}, "[001]": {"in_quanta_of_2e2_over_h_per_nm_of_width": 4.42, "per_area_of_the_cross_section_per_fOhm_m2": 0.54, "the_bulk's_per_fOhm_m2": 1.08, "over_the_bulk's": 0.501, "quanta_with_the_chemical_potential_shifted_by_eV": {"-0.2": 4.52, "-0.1": 3.78, "+0.1": 5.25, "+0.2": 6.31}, "conductivity_over_the_bulk's_if_all_states_had_one_lifetime": 0.272}}, "density_of_states_at_the_chemical_potential_per_eV_and_atom_of_the_conductor": 0.472, "the_bulk's_density_of_states": 0.297, "work_function_eV": 3.58, "excess_energy_eV_per_atom": 0.692, "excess_energy_per_nominal_surface_J_m2": 3.12, "moments_in_the_atoms'_spheres_muB": "none"}, "RPBE": {"lengths_scaled_by": 1.0108, "ballistic_conductance_along": {"[1-10]": {"in_quanta_of_2e2_over_h_per_nm_of_width": 6.37, "per_area_of_the_cross_section_per_fOhm_m2": 0.767, "the_bulk's_per_fOhm_m2": 1.13, "over_the_bulk's": 0.678, "quanta_with_the_chemical_potential_shifted_by_eV": {"-0.2": 6.27, "-0.1": 6.14, "+0.1": 6.95, "+0.2": 7.77}, "percent_in_the_up_spin": 63, "conductivity_over_the_bulk's_if_all_states_had_one_lifetime": 0.401}, "[001]": {"in_quanta_of_2e2_over_h_per_nm_of_width": 6.02, "per_area_of_the_cross_section_per_fOhm_m2": 0.724, "the_bulk's_per_fOhm_m2": 1.04, "over_the_bulk's": 0.695, "quanta_with_the_chemical_potential_shifted_by_eV": {"-0.2": 5.63, "-0.1": 5.82, "+0.1": 6.4, "+0.2": 6.72}, "percent_in_the_up_spin": 49, "conductivity_over_the_bulk's_if_all_states_had_one_lifetime": 0.396}}, "density_of_states_at_the_chemical_potential_per_eV_and_atom_of_the_conductor": 0.383, "the_bulk's_density_of_states": 0.315, "work_function_eV": 3.6, "excess_energy_eV_per_atom": 0.56, "excess_energy_per_nominal_surface_J_m2": 2.44, "moments_in_the_atoms'_spheres_muB": {"least": -0.01, "most": 0.34, "sum": 0.7}, "another_state_of_the_spins": {"from": "the relaxation's own state, so the values above are from larger starting moments", "the_cell's_energy_over_the_state_above_eV": 0.058, "moments_muB": "none", "conductance_per_area_per_fOhm_m2": {"[1-10]": 0.692, "[001]": 0.498}}}, "PBEsol+SOC": {"lengths_scaled_by": 0.9955, "ballistic_conductance_along": {"[1-10]": {"in_quanta_of_2e2_over_h_per_nm_of_width": 5.95, "per_area_of_the_cross_section_per_fOhm_m2": 0.726, "the_bulk's_per_fOhm_m2": 1.15, "over_the_bulk's": 0.633, "quanta_with_the_chemical_potential_shifted_by_eV": {"-0.2": 4.6, "-0.1": 4.38, "+0.1": 9.22, "+0.2": 10.6}, "conductivity_over_the_bulk's_if_all_states_had_one_lifetime": 0.314}, "[001]": {"in_quanta_of_2e2_over_h_per_nm_of_width": 4.19, "per_area_of_the_cross_section_per_fOhm_m2": 0.512, "the_bulk's_per_fOhm_m2": 1.05, "over_the_bulk's": 0.488, "quanta_with_the_chemical_potential_shifted_by_eV": {"-0.2": 3.97, "-0.1": 3.55, "+0.1": 5.51, "+0.2": 6.23}, "conductivity_over_the_bulk's_if_all_states_had_one_lifetime": 0.266}}, "density_of_states_at_the_chemical_potential_per_eV_and_atom_of_the_conductor": 0.459, "the_bulk's_density_of_states": 0.295}}, "agreement_on_the_conductance_per_area": {"[1-10]": {"range_across_methods_as_percent_of_their_mean": 6, "it_is": "below the bulk's in every method"}, "[001]": {"range_across_methods_as_percent_of_their_mean": 34, "it_is": "below the bulk's in every method"}}, "inside_the_film": {"about": "In r²SCAN. The shares of the conductance along [1-10] weigh each state by its projections on the atoms' spheres, which favour d orbitals.", "layers": 4, "spacings_of_the_top_layers_in_the_bulk_and_here_A": [[1.593, 1.471], [1.593, 1.702], [1.593, 1.471]], "percent_of_the_conductance_by_layer_from_the_top": [["HfN", 31.5], ["HfN", 18.5], ["HfN", 18.5], ["HfN", 31.5]]}, "structure_in_r²SCAN": {"repeat_A": [[3.1866, 0.0, 0.0], [0.0, 4.5065, 0.0]], "currents'_directions": {"[1-10]": [1.0, 0.0, 0.0], "[001]": [0.0, 1.0, 0.0]}, "atoms_A": [["N", 1.593, 0.0, 7.622], ["Hf", 1.593, 2.253, 7.534], ["N", 0.0, 2.253, 9.058], ["Hf", 0.0, 0.0, 9.04], ["N", 1.593, 0.0, 10.742], ["Hf", 1.593, 2.253, 10.76], ["N", 0.0, 2.253, 12.178], ["Hf", 0.0, 0.0, 12.266]], "their_moments_muB": [0.0, 0.41, 0.02, 0.02, 0.02, 0.02, 0.0, 0.41]}, "notes_on_the_results": {"doubts": ["It has moments in r²SCAN, unlike the bulk in these runs. r²SCAN tends to overestimate a metal's moments, so they may be too large or spurious.", "The methods differ by over half on the largest moment, which is part of their spread.", "PBEsol's state has some spin, which PBEsol+SOC leaves out, so their difference needn't have the size, or even the sign, of spin–orbit coupling's own effect.", "In PBEsol a start from larger moments didn't settle or gave no result.", "In RPBE two starts ended in different states of the spins. ", "In PBEsol+SOC the conductance changes by over half within 0.1 eV of the chemical potential, so a small error in the levels would move it much."]}, "run_times": ["r²SCAN relaxation of a bulk crystal, in VASP, 2 runs (2 atoms): 39 to 47 s each on 16 vCPUs (AMD EPYC, Intel Xeon).", "r²SCAN bands of a bulk crystal, in VASP (2 atoms): 215 s on 16 vCPUs (AMD EPYC).", "PBEsol relaxation of a bulk crystal, in VASP, 2 runs (2 atoms): 14 to 15 s each on 16 vCPUs (AMD EPYC, Intel Xeon).", "PBEsol bands of a bulk crystal, in VASP (2 atoms): 119 s on 16 vCPUs (AMD EPYC).", "RPBE relaxation of a bulk crystal, in VASP, 2 runs (2 atoms): 7 to 13 s each on 16 vCPUs (AMD EPYC).", "RPBE bands of a bulk crystal, in VASP (2 atoms): 96 s on 16 vCPUs (Intel Xeon).", "PBEsol bands with spin–orbit coupling of a bulk crystal, in VASP (2 atoms): 427 s on 16 vCPUs (Intel Xeon).", "PBEsol relaxation of a film, in VASP, 2 runs (8 atoms): 114 to 317 s each on 16 vCPUs (AMD EPYC, Intel Xeon).", "r²SCAN relaxation of a film, in VASP, 2 runs (8 atoms): 478 to 852 s each on 16 vCPUs (AMD EPYC).", "r²SCAN single point of a film, in VASP, 3 runs (8 atoms): 464 to 1,085 s each on 16 vCPUs (AMD EPYC, Intel Xeon).", "r²SCAN bands of a film, in VASP (8 atoms): 8,774 s on 16 vCPUs (AMD EPYC).", "r²SCAN single point of a bulk crystal, in VASP (2 atoms): 165 s on 16 vCPUs (AMD EPYC).", "PBEsol bands of a film, in VASP (8 atoms): 2,739 s on 16 vCPUs (Intel Xeon).", "PBEsol single point of a film, in VASP (8 atoms): 1,095 s on 16 vCPUs (AMD EPYC).", "PBEsol single point of a bulk crystal, in VASP (2 atoms): 73 s on 16 vCPUs (AMD EPYC).", "RPBE bands of a film, in VASP, 2 runs (8 atoms): 2,524 to 2,784 s each on 16 vCPUs (Intel Xeon).", "RPBE single point of a film, in VASP (8 atoms): 459 s on 16 vCPUs (AMD EPYC).", "RPBE single point of a bulk crystal, in VASP (2 atoms): 45 s on 16 vCPUs (AMD EPYC).", "PBEsol bands with spin–orbit coupling of a film, in VASP (8 atoms): 6,259 s on 16 vCPUs (Intel Xeon)."]}